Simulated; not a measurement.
{"material": "amorphous SiO₂/largely crystalline HfO₂ with an oxide layer of Pr, at 10.9×10¹⁴ cations/cm²", "family": "thinner and thicker dipole layers between amorphous silica and largely crystalline hafnia", "design": {"dopant": "Pr", "codopant": null, "share": 50, "cations": 12}, "added_cations_1e14_per_cm2": {"Pr": 10.88}, "method": "Learned potentials made this structure. NEP89 quenched the two films, and PET-MAD relaxed them, and then, with every mass set to 25 u, melted the middle of the stack at 5000 K, held it at 3200 K for 4.5 ps, cooled it to 1400 K in 9 ps and then to 100 K, and relaxed it. r²SCAN in our DFT code at 500 eV (PAW, Γ point, dipole correction) then relaxed it for up to 12 steps, towards 0.12 eV/Å. Atoms tagged 0 stayed where the potentials put them, and those tagged 2 moved as one body. The undoped stacks' and crystalline oxides' values were calculated beforehand in our DFT code, with the same PAW files. A threshold shift is the vacuum step of a blank, which is the same stack with a layer of HfO₂, less this stack's. The learned potential is poor for open 4f shells, so it melted La in place of Pr, and only the DFT relaxation tells the two apart. There Pr is trivalent, with its 4f electrons held in the core, so their levels are left out of the gap. The blank's layer has as many cations as this one. What HSE06 adds to the blank is taken from a blank with eight. No cell was tested for whether bonds still join the silica to the hafnia.", "check_against_measurements": "At this dose the method failed its check. With La, Al and Y, mean shifts from the blank were 0.37 V off, where predicting no shift gives 0.29, though the three came out in the measured order. From the stack with no layer, which wasn't the check's zero, they were 0.20 V off. The measured values were interpolated or scaled from other doses, and the other elements and quantities are unchecked at this one. No measured shift was compared for Pr.", "limits": "There is no silicon channel, gate metal or fixed charge, and the layer was put at the interface by hand. The potentials have no explicit long-range electrostatics. PET-MAD's energies favour large dipoles more than r²SCAN's do, so it probably exaggerates differences between layers. The slab's free faces can set its gap. The melt's height is fixed by an assumed volume for each oxide, which the added thickness mostly repeats.", "note": "This is one small glass. Its step scatters from glass to glass by 0.6 to 1.2 V, depending on the layer, so only the mean of many is a prediction. A state's shares are as our DFT code divides it among the atoms, and another division would give other shares.", "caution": "Some of these results are doubtful; see the notes after them.", "zero_of_the_shifts": "The blank only adds HfO₂ to HfO₂, which should shift nothing, yet its vacuum step lies 0.41 ± 0.05 V from that of the stack with no layer, for an unknown cause. So the zero of these shifts is unsure by about that much, and those from the blank were mostly more negative than the measured ones.", "threshold_shift_of_all_cells_V": {"mean": -0.858, "standard_error": 0.08, "cells": 127, "mean_from_the_stack_with_no_layer": -0.445}, "r2SCAN": {"vacuum_step_hafnia_less_silica_eV": -1.768, "slab_gap_eV": 3.964, "highest_filled_state_shares": {"O": 0.95, "Si": 0.03, "Hf": 0.0, "Pr": 0.02}, "lowest_empty_state_shares": {"O": 0.5, "Si": 0.0, "Hf": 0.38, "Pr": 0.12}, "threshold_shift_V": -0.303, "largest_force_left_eV_per_angstrom": 0.272, "dopants": {"Pr": {"effective_coordination_number": 5.52, "oxygen_bond_angstrom": 2.423, "share_of_its_oxygens_on_Si": 0.5, "share_of_its_oxygens_on_Hf": 0.55}}, "Si_O_Si_bridges": 36, "oxygens_on_one_Si": 24, "O_O_bonds": 0}, "structure_from_the_learned_potentials": {"cell_angstrom": [10.5, 10.5, 31.0], "elements": "O O O Si O O Si Si O O O O O O Si O O Si Si O O O Si O O Si Si Si Si O O O Si Si O O O O O O O O O Si O Si O O O O O O Si Si Si O Si O Si O Si O O Si O Si Si O O O O O O O Hf Hf O O O Hf O O O Hf O Hf Hf O O O O Hf O Hf O O Hf O Hf O Hf O O Hf O Hf O O O O O O Hf O O O O Hf Hf Hf O O O O O Hf O Hf O O O Hf Hf Hf O O Hf O Hf O O O O O O O Pr O O O Pr O O Pr O Pr O O Pr Pr Pr O Pr O O Pr O Pr O O O Pr Pr O", "tags": "010101000100110001111001111100000010100001110011001100111000000011110011212111122111122221111111211112222122122221112211222111121211211221221121111111111111111111111111111111", "positions_angstrom": [[1.491, 1.993, 8.704], [3.587, 3.181, 10.368], [9.067, 2.102, 5.198], [4.56, 10.346, 18.284], [9.126, 8.83, 7.356], [4.589, 5.947, 11.495], [10.117, 4.784, 8.08], [3.852, 3.66, 6.367], [1.049, 8.034, 7.422], [5.207, 8.604, 9.995], [8.272, 7.332, 5.355], [5.706, 0.946, 7.925], [7.227, 1.928, 9.831], [0.567, 10.022, 8.96], [5.2, 6.271, 6.981], [8.322, 10.027, 5.16], [3.523, 3.583, 7.927], [1.415, 0.684, 9.687], [6.842, 3.546, 13.648], [6.13, 2.482, 12.594], [9.765, 8.791, 12.065], [2.605, 4.09, 5.454], [10.39, 8.672, 8.358], [3.118, 0.76, 9.691], [8.097, 4.097, 10.723], [9.728, 9.184, 13.665], [2.538, 2.45, 15.016], [9.518, 4.712, 11.063], [1.323, 4.971, 5.829], [8.034, 4.657, 5.552], [4.728, 7.453, 5.976], [4.507, 6.543, 8.429], [7.152, 0.854, 8.676], [3.943, 8.838, 6.271], [2.858, 7.53, 10.21], [4.949, 4.838, 6.277], [10.332, 4.792, 9.65], [9.481, 3.463, 7.376], [6.614, 1.457, 5.479], [8.233, 0.871, 7.457], [0.058, 4.29, 5.09], [7.399, 9.874, 9.317], [6.173, 3.798, 15.096], [4.007, 7.943, 9.129], [1.112, 4.947, 7.457], [1.286, 8.006, 5.81], [0.726, 1.118, 11.074], [6.6, 10.084, 11.792], [4.82, 10.1, 5.845], [6.773, 6.34, 7.243], [10.231, 3.606, 11.987], [9.936, 7.797, 9.634], [9.26, 3.594, 5.758], [5.319, 1.043, 6.335], [3.047, 2.409, 9.053], [3.243, 7.577, 12.951], [6.658, 9.101, 10.529], [9.29, 6.03, 7.44], [9.034, 8.709, 5.731], [0.013, 8.662, 5.082], [8.076, 6.075, 6.359], [2.578, 8.879, 5.421], [1.52, 6.485, 5.332], [8.101, 0.973, 5.834], [6.471, 0.788, 15.262], [3.12, 6.655, 11.601], [9.199, 7.656, 11.067], [2.011, 5.555, 12.058], [3.565, 8.89, 7.85], [4.25, 2.17, 5.938], [7.576, 7.785, 10.887], [1.526, 1.317, 15.736], [6.944, 5.362, 25.212], [9.651, 0.32, 13.697], [4.232, 5.599, 25.312], [3.003, 5.439, 20.975], [6.139, 5.924, 18.463], [4.686, 9.126, 19.336], [6.145, 0.393, 18.012], [4.349, 1.696, 25.351], [8.256, 0.247, 25.354], [3.427, 2.778, 16.361], [4.151, 3.953, 19.857], [8.612, 9.165, 21.343], [1.184, 9.136, 19.265], [7.014, 7.289, 24.526], [1.45, 3.555, 23.743], [5.31, 7.312, 25.745], [0.03, 3.479, 25.331], [3.819, 6.314, 15.414], [0.409, 5.309, 20.289], [7.136, 9.39, 15.623], [2.696, 6.479, 19.309], [0.752, 0.377, 20.191], [5.148, 1.612, 21.275], [1.667, 3.698, 14.449], [9.606, 9.069, 25.147], [2.385, 6.816, 22.259], [6.08, 4.77, 20.092], [6.891, 10.258, 21.63], [7.12, 1.826, 21.15], [8.072, 8.047, 25.918], [8.359, 6.172, 23.381], [9.222, 5.098, 24.906], [5.739, 1.945, 23.918], [3.387, 2.2, 20.741], [2.763, 2.105, 24.27], [4.942, 5.386, 23.497], [8.152, 1.507, 22.974], [2.378, 5.011, 24.749], [3.027, 10.488, 25.511], [8.531, 9.002, 23.437], [6.434, 3.867, 23.764], [2.285, 0.638, 21.512], [3.371, 9.459, 23.227], [5.6, 8.83, 14.484], [10.305, 6.758, 25.392], [4.222, 8.926, 24.981], [8.223, 0.496, 18.224], [7.742, 7.273, 18.764], [4.679, 3.646, 25.826], [5.54, 0.006, 25.472], [8.067, 3.286, 24.81], [0.504, 8.549, 14.471], [8.893, 1.394, 19.976], [9.279, 5.995, 21.487], [2.554, 3.675, 21.982], [9.433, 1.791, 24.688], [1.47, 2.405, 19.696], [0.254, 0.341, 25.299], [3.683, 1.191, 18.767], [1.874, 2.171, 17.707], [6.876, 0.106, 23.846], [0.788, 7.145, 19.15], [6.97, 3.834, 21.87], [2.925, 7.339, 25.207], [1.736, 0.209, 23.778], [8.304, 2.34, 17.286], [1.342, 6.816, 24.0], [5.847, 8.76, 23.578], [0.398, 1.864, 23.256], [0.077, 5.146, 23.182], [0.884, 8.785, 24.114], [8.21, 5.222, 19.948], [3.757, 9.713, 17.021], [9.546, 6.814, 18.155], [0.994, 9.46, 16.644], [3.257, 1.798, 13.741], [1.611, 7.365, 17.108], [4.868, 6.189, 21.011], [5.858, 4.11, 10.714], [6.716, 4.956, 12.861], [6.801, 8.161, 17.176], [4.127, 7.273, 17.503], [0.59, 3.531, 17.215], [5.411, 6.69, 13.716], [10.248, 10.215, 21.68], [8.346, 2.929, 13.773], [1.782, 6.355, 14.494], [1.943, 3.131, 12.051], [8.722, 1.643, 11.692], [9.509, 6.206, 11.706], [9.65, 3.625, 18.972], [8.367, 8.555, 14.306], [8.924, 10.236, 16.523], [4.616, 8.513, 21.514], [0.344, 0.826, 18.083], [9.635, 2.015, 15.403], [7.566, 7.404, 20.915], [8.429, 9.248, 19.26], [10.146, 7.647, 21.005], [5.132, 0.367, 13.39], [5.843, 2.659, 16.954], [6.729, 2.944, 19.402]]}, "structure_after_r2SCAN": {"cell_angstrom": [10.5, 10.5, 31.0], "elements": "O O O Si O O Si Si O O O O O O Si O O Si Si O O O Si O O Si Si Si Si O O O Si Si O O O O O O O O O Si O Si O O O O O O Si Si Si O Si O Si O Si O O Si O Si Si O O O O O O O Hf Hf O O O Hf O O O Hf O Hf Hf O O O O Hf O Hf O O Hf O Hf O Hf O O Hf O Hf O O O O O O Hf O O O O Hf Hf Hf O O O O O Hf O Hf O O O Hf Hf Hf O O Hf O Hf O O O O O O O Pr O O O Pr O O Pr O Pr O O Pr Pr Pr O Pr O O Pr O Pr O O O Pr Pr O", "tags": "010101000100110001111001111100000010100001110011001100111000000011110011212111122111122221111111211112222122122221112211222111121211211221221121111111111111111111111111111111", "positions_angstrom": [[1.491, 1.993, 8.704], [3.372, 3.275, 10.419], [9.067, 2.102, 5.198], [3.991, 10.273, 18.128], [9.126, 8.83, 7.356], [4.325, 5.909, 11.513], [10.117, 4.784, 8.08], [3.852, 3.66, 6.367], [1.049, 8.034, 7.422], [5.086, 8.636, 10.039], [8.272, 7.332, 5.355], [5.706, 0.946, 7.925], [7.298, 1.96, 9.812], [0.587, 10.012, 8.96], [5.2, 6.271, 6.981], [8.322, 10.027, 5.16], [3.523, 3.583, 7.927], [1.374, 0.698, 9.708], [6.615, 3.575, 13.537], [5.939, 2.503, 12.463], [9.523, 8.843, 12.017], [2.605, 4.09, 5.454], [10.39, 8.672, 8.358], [3.082, 0.804, 9.792], [7.759, 4.777, 10.026], [9.399, 9.146, 13.626], [2.171, 2.558, 14.821], [9.145, 4.81, 10.795], [1.323, 4.971, 5.829], [8.034, 4.657, 5.552], [4.728, 7.453, 5.976], [4.507, 6.543, 8.429], [7.152, 0.854, 8.676], [3.943, 8.838, 6.271], [2.74, 7.532, 10.129], [4.949, 4.838, 6.277], [10.352, 4.764, 9.656], [9.481, 3.463, 7.376], [6.614, 1.457, 5.479], [8.233, 0.871, 7.457], [0.058, 4.29, 5.09], [7.34, 9.869, 9.3], [5.798, 3.938, 14.889], [3.95, 7.932, 9.12], [1.112, 4.947, 7.457], [1.286, 8.006, 5.81], [0.594, 1.149, 11.047], [6.504, 10.197, 11.719], [4.82, 10.1, 5.845], [6.773, 6.34, 7.243], [9.592, 3.546, 11.707], [9.869, 7.826, 9.63], [9.26, 3.594, 5.758], [5.319, 1.043, 6.335], [3.002, 2.454, 9.092], [2.952, 7.574, 12.887], [6.555, 9.134, 10.512], [9.29, 6.03, 7.44], [9.034, 8.709, 5.731], [0.013, 8.662, 5.082], [8.076, 6.075, 6.359], [2.578, 8.879, 5.421], [1.52, 6.485, 5.332], [8.101, 0.973, 5.834], [5.911, 0.79, 15.102], [2.874, 6.666, 11.534], [9.047, 7.664, 11.01], [1.691, 5.626, 11.924], [3.565, 8.89, 7.85], [4.25, 2.17, 5.938], [7.431, 7.807, 10.849], [1.184, 1.413, 15.545], [6.493, 5.249, 25.022], [9.351, 0.274, 13.72], [3.781, 5.486, 25.122], [2.308, 5.303, 20.673], [5.601, 5.832, 18.288], [4.12, 9.058, 19.18], [5.527, 0.362, 17.83], [3.897, 1.583, 25.162], [7.805, 0.134, 25.164], [3.004, 2.907, 16.209], [3.52, 3.832, 19.576], [8.016, 9.02, 21.124], [0.553, 9.06, 18.939], [6.562, 7.176, 24.336], [0.998, 3.442, 23.553], [4.859, 7.199, 25.555], [-0.422, 3.366, 25.142], [3.477, 6.25, 15.319], [-0.01, 5.22, 20.102], [6.648, 9.366, 15.399], [2.136, 6.449, 19.058], [0.205, 0.323, 19.926], [4.61, 1.598, 21.09], [1.283, 3.801, 14.25], [9.155, 8.956, 24.958], [1.816, 6.666, 22.033], [5.501, 4.669, 19.917], [6.356, 10.208, 21.461], [6.588, 1.754, 20.967], [7.621, 7.934, 25.729], [7.908, 6.059, 23.191], [8.771, 4.986, 24.716], [5.288, 1.833, 23.729], [2.833, 2.096, 20.555], [2.311, 1.992, 24.08], [4.491, 5.273, 23.308], [7.674, 1.425, 22.777], [1.926, 4.898, 24.559], [2.575, 10.375, 25.322], [8.08, 8.89, 23.247], [5.983, 3.754, 23.574], [1.709, 0.528, 21.279], [2.923, 9.336, 23.022], [5.268, 8.841, 14.102], [9.854, 6.646, 25.202], [3.77, 8.813, 24.792], [7.571, 0.465, 18.061], [7.153, 7.227, 18.546], [4.228, 3.533, 25.637], [5.089, -0.106, 25.282], [7.616, 3.173, 24.62], [0.176, 8.507, 14.404], [8.367, 1.382, 19.738], [8.887, 5.81, 21.311], [2.031, 3.563, 21.787], [8.982, 1.678, 24.499], [0.879, 2.394, 19.52], [-0.197, 0.228, 25.109], [3.049, 1.062, 18.591], [1.418, 2.291, 17.546], [6.425, -0.007, 23.656], [0.234, 7.081, 18.765], [6.428, 3.727, 21.671], [2.474, 7.226, 25.018], [1.284, 0.096, 23.588], [7.764, 2.332, 17.149], [0.89, 6.704, 23.81], [5.395, 8.647, 23.389], [-0.066, 1.742, 23.065], [-0.386, 5.008, 22.998], [0.432, 8.672, 23.925], [7.679, 5.132, 19.884], [3.247, 9.594, 16.838], [8.92, 6.635, 17.964], [0.78, 9.523, 16.463], [2.947, 1.962, 13.548], [1.075, 7.278, 16.865], [4.211, 6.003, 20.784], [5.686, 4.182, 10.638], [6.613, 4.957, 12.688], [6.212, 8.085, 16.914], [3.655, 7.169, 17.382], [0.052, 3.567, 17.032], [5.098, 6.583, 13.678], [9.634, 10.12, 21.33], [8.057, 2.883, 13.803], [1.424, 6.391, 14.342], [1.473, 3.316, 11.865], [8.508, 1.437, 11.774], [9.358, 6.212, 11.646], [9.08, 3.541, 18.79], [8.021, 8.526, 14.225], [8.336, 10.271, 16.394], [4.246, 8.276, 21.323], [-0.036, 0.85, 17.776], [9.269, 1.921, 15.44], [6.729, 7.432, 20.628], [7.823, 9.204, 19.042], [9.461, 7.527, 20.713], [4.77, 0.454, 13.097], [5.382, 2.638, 16.679], [6.15, 2.865, 19.193]]}, "notes_on_the_results": {"known_limit": "Where our DFT code holds a lanthanide's 4f shell in the core, it uses pslibrary's PAW files with an added f projector. That projector was set by agreement with VASP, so a repeat in VASP isn't wholly independent. "}, "run_times": ["melt and quench of 2 cells with the learned potential PET-MAD, 64 runs (174 atoms): 2,315 to 6,805 s each on 4 vCPUs (AMD EPYC, Intel Xeon).", "r²SCAN relaxation in our DFT code, 128 runs (174 atoms): 188 to 1,014 s each on 16 vCPUs (AMD EPYC, Intel Xeon).", "HSE06 single point in our DFT code, 4 runs (174 atoms): 614 to 946 s each on 16 vCPUs (AMD EPYC, Intel Xeon)."]}